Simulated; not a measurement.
{"formula": "C13H15CuN3O5", "space_group": "Pc", "property": "band gap", "method": {"name": "HSE06, without phonons or spin–orbit coupling", "program": "dft", "known_error": "In our tests on nine magnetic oxides of copper, HSE06's gap was always wider than the measured one, by 1.4 eV on average."}, "notes": ["Excitations within a partly filled d shell can absorb light far below this gap.", "Coordinates of k are in the reciprocal axes of the conventional cell.", "The remaining notes are on the crystal's structure and ground state.", "r²SCAN binds monovalent Cu in oxides too weakly against divalent Cu and the metal, by about 0.1 eV for each Cu atom in our test against measurement. So it makes Cu₂O unstable against CuO and Cu, though the real one is stable.", "r²SCAN+rVV10 can choose the wrong magnetic order, or give one to a crystal that really has none."], "caution": "The crystal's structure or ground state is in some doubt; see the notes after the results.", "structure": {"cell": {"a": 8.845, "b": 7.796, "c": 10.399, "beta": 103.75}, "sites": [["N", "2a", 0, 0.0941, 0], ["N", "2a", 0.1946, 0.2425, 0.9236], ["N", "2a", 0.5784, 0.1162, 0.4353], ["H", "2a", -0.0513, 0.3961, 0.13], ["H", "2a", 0.078, 0.4527, 0.7262], ["H", "2a", 0.0416, 0.0303, 0.1971], ["H", "2a", 0.1501, 0.2564, 0.383], ["H", "2a", 0.3265, 0.2505, 0.6088], ["H", "2a", 0.3995, 0.2983, 0.0609], ["H", "2a", 0.4346, 0.4245, 0.8375], ["H", "2a", 0.538, 0.0824, 0.2338], ["H", "2a", 0.594, 0.4441, 0.4108], ["H", "2a", 0.6048, 0.1638, 0.6349], ["H", "2a", 0.5873, 0.4583, 0.7545], ["H", "2a", 0.7667, 0.1847, 0.1897], ["H", "2a", 0.8738, 0.2502, 0.3249], ["H", "2a", 0.883, 0.4567, 0.7364], ["H", "2a", 0.9763, 0.1766, 0.8077], ["Cu", "2a", 0.7923, 0.0204, 0.4575], ["C", "2a", 0.0543, 0.1723, 0.9056], ["C", "2a", 0.0894, 0.0928, 0.1229], ["C", "2a", 0.2349, 0.17, 0.1528], ["C", "2a", 0.2843, 0.2414, 0.0465], ["C", "2a", 0.2703, 0.2156, 0.3971], ["C", "2a", 0.3306, 0.1702, 0.2891], ["C", "2a", 0.3684, 0.2133, 0.523], ["C", "2a", 0.4859, 0.1207, 0.3137], ["C", "2a", 0.5227, 0.1639, 0.5389], ["C", "2a", 0.5603, 0.4416, 0.8507], ["C", "2a", 0.6418, 0.2883, 0.9245], ["C", "2a", 0.9216, 0.3475, 0.5566], ["C", "2a", 0.9587, 0.474, 0.6689], ["O", "2a", 0.6439, 0.2701, 0.0442], ["O", "2a", 0.7021, 0.1822, 0.8571], ["O", "2a", 0.8367, 0.1458, 0.2722], ["O", "2a", 0.8728, 0.2005, 0.5852], ["O", "2a", 0.9411, 0.3891, 0.4459]], "relaxed_in": "r²SCAN+rVV10", "starting_structure": "a measured one from the Crystallography Open Database"}, "values": {"band_gap_eV": 3.96, "gap_type": "indirect, but nearly direct", "valence_top_at": "zone-boundary point k = (0, 0.5, 0)", "conduction_bottom_at": "zone-boundary point k = (0, 0, 0.5)", "least_direct_gap_eV": 3.99, "least_direct_gap_at": "zone-boundary point k = (0, 0, 0.5)", "sizes_of_the_largest_moments_within_atomic_spheres_μB": {"Cu": 0.73}}, "ground_state": {"method": "r²SCAN+rVV10", "program": "dft", "energy_above_hull_meV_per_atom": 196, "band_gap_eV": 1.83, "magnetic_order": "antiferromagnetic", "kind_of_order_is_decided_in_this_method": false}, "notes_on_the_results": {"notes": ["The remaining notes are on the crystal's structure and ground state.", "Its volume ends 6% smaller than in the measured structure from which it began. The calculation leaves out thermal and zero-point expansion.", "The magnetic order is undecided, since the lowest states are too close to rank with confidence.", "The gap depends on the order: in r²SCAN+rVV10 and on the same k-points, another state, with a net moment of 1.0 μB per formula unit, has a gap that is 0.06 eV narrower."]}, "run_times": {"this_property": ["HSE06 single point with band energies (74 atoms, 12 k-points, bands at 6 k-points, spin-polarised): 1.7 min on 32 vCPUs (AMD EPYC)."]}}